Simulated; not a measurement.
{"title": "Selective deposition: a molecule's loss from a full layer of SiMe₂(nOct)(NMe₂) [(dimethylamino)dimethyl(octyl)silane] on bare Cu(111), by heat", "notation": "A star marks what is bound to the surface. Where an atom or a bond is called the face's, it may be the layer's.", "scope": "Only a few sorts of loss were searched, and “the by-product” is whatever leaves the layer. The molecule's going back as it came isn't among them. What a scission leaves on the metal wasn't followed further.", "series": [{"series": "Selective deposition: a molecule's loss from a layer of SiMe₂(nOct)(NMe₂) [(dimethylamino)dimethyl(octyl)silane] on each surface, by heat", "what_changes": "the surface"}, {"series": "Selective deposition: a molecule's loss from a layer of each inhibitor on bare Cu(111), by heat", "what_changes": "the inhibitor"}], "method": {"slab": "The slab was cut from the bulk crystal, with 4 atomic layers. The lowest 2 are held at the bulk's places. Its pattern was then repeated in a wider cell. It carries a layer of SiC₁₂H₂₈N from SiMe₂(nOct)(NMe₂), held by C–Cu and N–Cu bonds (SiMe₂(nOct)(NMe₂) → SiC₁₂H₂₈N* + ½ H₂), with 2 in the cell, or 1.3 per nm². Learned potentials proposed that packing, and it's full by our own criterion. For each sort of loss up to three molecules were tried, from the half that the potential finds better held (or the nearest pairs, for a disulfide), and the easiest is given. A weaker one may go sooner, and the last ones later. For this record DFT relaxed all but the 54 held atoms of the slab's 192 (Cu₁₀₈Si₂C₂₄H₅₆N₂), in a periodic cell of 13.08 by 13.08 Å at 120° (1.48 nm²) that is 30 Å high.", "dft": "Plane-wave PAW DFT, with a cutoff of 510 eV (around which the plane waves fade out), a 2×2 mesh of k-points shifted from Γ by 0.5 and 0.5 of a step, Gaussian smearing of 0.2 eV and a dipole correction. Structures were converged on r²SCAN+rVV10's own forces, to 0.03 eV/Å unless a doubt says otherwise, by our optimiser, in which a learned potential only chooses the next point. Each energy is then a single point with a search for lower electronic states, magnetic ones included. The values in optB88-vdW, rev-vdW-DF2 and RPBE are such single points on r²SCAN+rVV10's structures, and not those methods' own minima or saddles. RPBE has no dispersion term, so can put a state that dispersion binds, as it does a large adsorbed molecule, far too high.", "search_for_reactions": "The sorts of reaction were chosen by rule, from the molecule's groups and the face's sites. Each was searched with the potential PET-MAD (PET-MAD-S 1.6, learned from r²SCAN without spin), with D3(BJ) added, from many conformers at a few sites of each kind, by climbing from half-made bonds and by driving them. DFT followed the likeliest paths of the likeliest sorts, going by their tops and by how firmly their products are held. A product is its own path's, and a lower one may lie at another site. No barrier was searched for between the layer and a path's own start. A lower path, or another reaction altogether, may exist.", "warnings": "The optimiser's points go through the program's interface for dynamics, which can warn of a trajectory's energy whenever the search jumps to an unrelated structure. A real change of electronic state at a given structure shows against its single point, and is then listed as a doubt.", "states": "All of these are r²SCAN+rVV10's, unless a key names another method. An atom's number is its place in the cell, and a bonded neighbour is any atom within about 1.3 times the sum of the covalent radii, which at a saddle can be a mere contact. Energies count from the surface before the step, with any arriving gas far away. The dipole is the whole cell's, and is positive where its positive end is on top. Positions are those of the molecule and the atoms that hold it, with the vacuum along +z."}, "known_errors": ["This method's transition states missed our check against measurements: r²SCAN+rVV10 put 18 of 19, mostly of small molecules on silicon and metals, lower against the gas than experiments do, and was off by 0.38 eV on average (76% of their mean size, or 3.7 decades in a rate at 250 °C), and rev-vdW-DF2 by 0.30 eV (59%). A second check judged r²SCAN+rVV10's mean errors by pass marks that we fixed beforehand. Its measurements are mostly of small molecules, and its desorptions mostly of weakly bound ones, near 200 K. The 55 free-energy barriers to desorption from metals were 22% off, mostly too high, which passes, but is no better than guessing one value for all (rev-vdW-DF2 was 30% off, mostly too low, and misses). Without Au and Ag r²SCAN+rVV10's error is 32%, which would miss. The 31 on bare oxides and graphite were 18% off, which passes (rev-vdW-DF2 was 29% off, and misses). The 20 prefactors of desorption were 1.5 decades off, mostly too high, which only just passes, but is no better than guessing one value for all. The 16 free-energy barriers to a first reaction on metals were 26% off, mostly too low, which misses (rev-vdW-DF2 was 26% off, mostly too low, and misses). The 14 free-energy barriers to a layer's decomposition on metals were 51% off, mostly too high, which misses, and is no better than guessing one value for all (rev-vdW-DF2 was 50% off, and misses). The worst was four times too high, in a perfect layer that left its fragments no free site, and 3 more layers gave no value. The 10 chances that a precursor reacts at a collision were 4.2 decades off, too high in 8, which misses, and is no better than guessing one value for all (rev-vdW-DF2 was 4.0 decades off, too high in 8, and misses). About half of those references are our estimates from the dose that saturates a face, whereas the calculation is for its best site. The 12 chances that H₂ or CH₄ reacts at a collision with a metal were 1.6 decades off, too high in 12, which passes (rev-vdW-DF2 was 1.0 decades off, too high in 10, and passes). The 43 full layers' densities were 27% off, which misses. On metals the outcome was right for 42 of 43 molecules that react on heating, and 18 of 27 that leave whole, which misses. Another 5 of its slowest cases hadn't ended. No rate was checked for a precursor of Mo, Ru or Hf, on a native oxide, or for any precursor on a layer.", "Outside the rates, energies are electronic ones, extrapolated to no smearing, with no zero-point, thermal or entropy terms and no spin–orbit coupling. They hold for this slab and coverage, and the slab's size wasn't varied for this case.", "The layer is one small, perfect patch, and its neighbours' rearranging adds noise to every energy. A molecule beside a gap, a step or an earlier loss may go much sooner. One that has made further bonds to the face or to its neighbours, which this layer leaves out, may go much later.", "These are calculated steps on ideal slabs, and no forecast of whether or where a film grows, even where the methods agree. A rule that we built on such steps called 22 of 50 published cases of selective deposition rightly (44%), where always saying “no selectivity” gets 25."], "doubts": ["Only the scission of one of each molecule's Si–C bonds was searched. Its other bonds may part far sooner.", "Some of these results are doubtful; see the notes after them."], "reactions": [{"sort": "Si–C scission", "equation": "C₁₂H₂₈NSi* → CH₂* + C₁₁H₂₆NSi*", "reacting_bonds": {"where_the_path's_search_began": "with the Si brought to a Cu atom bonded to nine Cu and one N, for the first molecule that was tried", "bonds_to_break": ["Si151–C152"], "pairs_that_the_search_drew_together": ["Si151–Cu85"], "bonds_free_to_break_or_stay": ["N185–Cu85"]}, "outcome": "No saddle was found. The path rose to a shallow minimum 0.96 eV above its start. So as far as it was followed, the step needs only the rise to the path's end.", "values": [{"quantity": "reaction energy with all the products on the surface, from the surface before it", "eV": {"optB88-vdW": 1.6, "rev-vdW-DF2": 1.42, "RPBE": 1.02}}], "states": [{"state": "the path's start", "is": "a minimum", "energy_eV": 0.5, "lengths_Å": {"Si151–C152": 1.86, "Si151–Cu85": 3.25, "N185–Cu85": 2.28}}, {"state": "the path's end", "is": "a minimum", "lengths_Å": {"Si151–C152": 2.71, "Si151–Cu85": 2.63, "N185–Cu85": 2.2}, "bonded_neighbours_Å": {"Cu85": "N185 2.20, 9 Cu at 2.51 to 2.66", "Si151": "N185 1.82, C155 1.88, C166 1.90, Cu107 2.35", "C152": "H154 1.10, H153 1.10, Cu107 1.99, Cu108 1.99, Cu89 2.09"}, "bader_charges_e": {"Cu85": 0.13, "Si151": 2.33, "C152": -0.61, "N185": -1.44}, "work_function_eV": 3.49, "dipole_e_Å": 1.2, "other_bonds_since_the_reactants": "Cu107–Si151 and Cu108–C152 formed, and Cu88–C152 parted"}], "positions_Å": {"the path's end": "Cu85 2.84 5.01 12.36; Cu89 7.31 5.02 12.15; Cu107 5.04 6.23 12.40; Cu108 7.29 7.53 12.17; Si151 4.11 5.82 14.51; C152 6.61 6.34 13.61; H153 6.98 5.44 14.13; H154 6.70 7.14 14.36; C155 5.07 4.71 15.70; C166 3.97 7.53 15.31; C184 2.34 3.68 15.06; N185 2.46 5.04 14.53; C186 1.33 5.83 15.00"}}], "rates": {"about": "Rates are by transition-state theory, from each named method's energies on r²SCAN+rVV10's structures, with a value for each temperature. The spread is the range of the methods' logarithms. rev-vdW-DF2 and optB88-vdW are close kin, so their agreement shows little. Gases are ideal, with their translation, rigid rotation, symmetry number and spin. Estimated vibrations come from a rule of ours, which turns a gas's rigid motions into soft vibrations and is fitted to calculated ones, so their prefactors are only typical ones. On 919 calculated states, most of them outside that fit, it misses the free energy's thermal part by 12% on average (about 13-fold in a rate at 280 °C), and by far more with bulky ligands, so it's shifted to match a like calculated state where there is one. “At once” marks a constant over kT/h, about 10¹³ s⁻¹, where this theory fails and no spread is given. A reaction's rate is how fast an unreacted site is converted for good, if that were its only reaction. A product can fall back until its by-product leaves, or until a further step uses it up, which is assumed to take a second. Only the time that a site spends unreacted is counted, so a rate can exceed that step's. Tunnelling, other conformers and a weakly bound molecule's free gliding are left out, so the spread isn't the whole error. These are single steps on an ideal face, and not rates of growth.", "celsius": [150, 250, 350, 450], "reactions": [{"equation": "C₁₂H₂₈NSi* → CH₂* + C₁₁H₂₆NSi*", "note": "Its energy rises all the way to its products, with no transition state. By r²SCAN+rVV10 at 150 °C its product mostly falls back, so its rate rests on the assumed further step, and would be higher if that is quicker, as when its parts move apart on the metal or one of them desorbs.", "vibrations": "estimated", "log10_rate_of_first_reaching_its_product_per_site_per_second": {"r²SCAN+rVV10": [-4.4, -1.0, 1.3, 3.0], "rev-vdW-DF2": [-4.0, -0.7, 1.6, 3.3], "optB88-vdW": [-6.1, -2.3, 0.2, 2.1], "spread": [2.1, 1.6, 1.4, 1.2]}, "log10_rate_per_site_per_second": {"rev-vdW-DF2": [-16.9, -13.7, -11.5, -9.9], "optB88-vdW": [-19.0, -15.4, -12.9, -11.1]}}]}, "notes_on_the_results": {"doubts": ["In C₁₂H₂₈NSi* → CH₂* + C₁₁H₂₆NSi* nothing was followed to the gas. Its products lie where the path ended, which may be far above their lowest places. So the molecule may decompose nearly as fast as it crosses that top."]}, "run_times": ["r²SCAN+rVV10 relaxation, with the learned potential PET-MAD choosing the steps (192 atoms): 584 s on 16 vCPUs (Intel Xeon).", "r²SCAN+rVV10 single point, with a search for lower electronic states, 3 runs (192 atoms): 1,311 to 3,985 s each on 16 vCPUs (Intel Xeon).", "search for the step's paths with the learned potential PET-MAD and D3(BJ) (192 atoms): 8,194 s on 32 vCPUs (AMD EPYC).", "r²SCAN+rVV10 search for saddles and their ends in the DFT code, with the learned potential PET-MAD choosing the steps (192 atoms): 13,568 s on 16 vCPUs (Intel Xeon).", "rev-vdW-DF2 single point, with a search for lower electronic states, 2 runs (192 atoms): 1,422 to 2,186 s each on 16 vCPUs (Intel Xeon).", "optB88-vdW single point, with a search for lower electronic states, 2 runs (192 atoms): 657 to 1,836 s each on 16 vCPUs (AMD EPYC, Intel Xeon).", "RPBE single point, with a search for lower electronic states, 2 runs (192 atoms): 2,089 to 2,346 s each on 16 vCPUs (Intel Xeon)."]}